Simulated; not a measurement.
{"property": "hyperfine couplings of a paramagnetic defect, as ESR and ENDOR would see them", "host": "monoclinic ZrO₂", "formula": "ZrO2", "defect": "Ru on a site of Zr", "symbol": "Ru_Zr", "charge": -1, "spin_S": "1/2", "method": "Every coupling is calculated by DFT, and not measured, in the plane-wave PAW program VASP 6.6.1 (a patched build), with the tensors as in Szász, Hornos, Marsman and Gali (Phys. Rev. B 88, 075202). Each is under its method's name: the screened hybrid HSE06; DD-PBE0, an unscreened hybrid with a share of 1/ε∞ = 0.206 of exact exchange (with ε∞ from r²SCAN in our DFT code); the meta-GGA r²SCAN; or the GGA PBEsol. With less exact exchange a trapped carrier tends to spread further. The cell has 144 sites, on r²SCAN's lattice from our DFT code, with the Γ point alone, a cutoff of 400 eV and the PAW files O, Ru_sv_GW and Zr_sv_GW. The starting structure and the spin came from an earlier search over sites, shapes and spins, in r²SCAN and HSE06 in our DFT code. HSE06 relaxed it at that spin, aiming at forces under 0.05 eV/Å. Each method was then made self-consistent at that one structure and spin, from HSE06's orbitals. The contact term includes VASP's perturbative term for the core's polarisation at O and Ru, which VASP finds with a GGA's potential in every method. It leaves out the frozen core's polarisation at Zr. The calculation is scalar-relativistic, with no spin–orbit coupling, and so has no g shift and no orbital term. It has no vibrations either. Nuclear spins, moments and abundances are from EasySpin's table, after Stone (IAEA INDC(NDS)-0658 and 0650).", "lab_check": "For transition-metal guests' own nuclei, the method missed its check against 28 measured couplings: HSE06's median error in a coupling's size was 39%, with 8 within 30%. DD-PBE0's was 39%, r²SCAN's 51% and PBEsol's 48%. Even the 16 d³ and d⁵ ions of V to Fe, which have little orbital moment, were all too small in size in HSE06, by 30 to 57%. The 5 d⁷ and d⁸ ions of Co, Ni and Cu, whose orbital term is left out, were all too large, by 15 to 216%. For nuclei other than transition-metal guests' own, the method passed its check against 73 measured couplings of 45 centres: HSE06's median error in a coupling's size was 7%, with 65 within 30%. DD-PBE0's was 7%, r²SCAN's 10% and PBEsol's 19%. HSE06's median error in 16 measured quadrupole couplings' sizes was 8%, and 58 of 71 centres had the point group of their source's model. Signs weren't checked, and many of the measured values were read from abstracts or from others' tables. Another 8 measured centres have no finished calculation.", "known_error": "In tests in HSE06 on a few centres, the largest coupling of the atom with the most spin changed by up to 7% in a cell twice as large (5 centres, in SiC, AlN, Si₃N₄ and HfO₂), by up to 3% with a higher cutoff and finer grids (9 centres), and by under 1% when relaxed further (10). In the first two of those tests, weaker couplings changed by up to 11% and 6%. All of those were at the Γ point. For five more centres in smaller cells of InGaZnO₄, In₂O₃ and ZnO, three of them at a mean-value point, the higher cutoff and finer grids changed none by over 4%. In narrower gaps the spin reaches further, and the errors are larger: for Se⁺ in Si, in PBEsol, 512 sites on a mesh changed the nearest Si's coupling by about 20%, and a weaker one by over a factor of two. Each PAW file was tested on a few small radicals or free ions, against all-electron X2C in PySCF in the same functional, with the coupling's operator by our own code. Each isotope below has VASP's error in a for the worst test with s-like spin, and for the worst with pure p or d spin, whose a comes from polarisation alone, where there was such a test. Those errors are percentages of the all-electron HSE06 value, and a positive one lies on the side away from zero. With p or d spin, much of r²SCAN's and PBEsol's difference from HSE06 in a is this error in the core's treatment, so b and the atoms' spins compare the functionals more fairly. The field gradients weren't tested in that way. Quadrupole couplings of B, Zn, Ga, Ge and In may be somewhat off. Searching 47 defects again, with three times the random moves, found a state that was over 0.1 eV lower at 5 of their 154 stable charges (3%), all in oxides.", "definitions": "Couplings are for H = S·A·I, with the state's whole spin S, and include the sign of the isotope's magnetic moment. The isotropic part a is the contact term. The axial part b is half of the dipolar principal value of largest size, so an axial tensor has a + 2b along its axis and a − b across it. At g = 2, 28.0 MHz splits a line by 1 mT. Vzz is the electric field gradient's principal value of largest size, and η is |Vxx − Vyy|/|Vzz|. In the methods other than HSE06, b and Vzz are from the principal values whose axes lie nearest to HSE06's. An atom's spin is the net spin, in electrons, of all the space that is nearer to it than to any other atom, so a vacancy's is shared among its neighbours. The parts by angular momentum are those within its PAW sphere, which misses much of a diffuse orbital and can take in some of a neighbour's. Places are in Å from the defect's middle. They and the axes are in the Cartesian frame of the primitive cell below. A small v is a vacancy.", "notes": ["Spin lies in the d shell of Ru. Except in high-spin d⁵ and octahedral d³, the missing orbital term can change its couplings by up to a factor of three, or even their sign.", "The quadrupole coupling of Ru may be somewhat off, through its PAW file.", "A small a of Zr is rough, and wasn't used in finding the point group. The couplings were calculated with VASP's fine grid doubled. "], "structure_in_HSE06": {"in_words": "One Ru lies on a 7-fold site of Zr, with 6 O at 1.99 to 2.23 Å.", "atoms_as_element_x_y_z_spin": ["Ru 0.00 0.00 0.00 0.87", "O -1.69 1.04 -0.10 0.03", "O -0.74 -0.79 -1.68 0.02", "O -1.10 -1.54 0.93 0.00", "O 1.13 1.48 -1.02 0.00", "O 1.63 -1.19 -0.77 0.02", "O 0.73 1.34 1.63 0.01", "O 1.33 -1.27 2.00 0.04"]}, "spin_on_all_atoms_by_element": {"HSE06": {"O": 0.12, "Ru": 0.87, "Zr": 0.01}, "DD-PBE0": {"O": 0.13, "Ru": 0.86, "Zr": 0.01}, "r²SCAN": {"O": 0.14, "Ru": 0.85, "Zr": 0.01}, "PBEsol": {"O": 0.18, "Ru": 0.81, "Zr": 0.02}}, "isotopes": {"¹⁰¹Ru": {"I": "5/2", "γ/2π_MHz/T": -2.195, "Q_barn": 0.46, "natural_abundance_percent": 17.06, "tests_on_radicals": {"with pure d spin": {"all_electron_a_in_HSE06_MHz": 149, "VASP's_error_percent": {"HSE06": 1, "r²SCAN": 4, "PBEsol": 0}}}}, "¹⁷O": {"I": "5/2", "γ/2π_MHz/T": -5.774, "Q_barn": -0.0256, "natural_abundance_percent": 0.038, "tests_on_radicals": {"with s-like spin": {"all_electron_a_in_HSE06_MHz": -275, "VASP's_error_percent": {"HSE06": 3, "r²SCAN": 15, "PBEsol": 6}}, "with pure p spin": {"all_electron_a_in_HSE06_MHz": -58.8, "VASP's_error_percent": {"HSE06": 5, "r²SCAN": 69, "PBEsol": 19}}, "VASP's_error_in_b_in_HSE06_percent": 2}}, "⁹¹Zr": {"I": "5/2", "γ/2π_MHz/T": -3.975, "Q_barn": -0.176, "natural_abundance_percent": 11.22, "tests_on_radicals": {"with pure d spin": {"all_electron_a_in_HSE06_MHz": 241, "VASP's_error_percent": {"HSE06": 16, "r²SCAN": 58}}, "with s-like spin": {"all_electron_a_in_HSE06_MHz": -255, "VASP's_error_percent": {"HSE06": -12, "r²SCAN": -9, "PBEsol": -10}}, "VASP's_error_in_b_in_HSE06_percent": 0}}}, "about_the_shells": "No symmetry was imposed on the runs. The approximate point group has those of the crystal's operations that keep the nearby atoms within 0.07 Å (0.2 Å in a flexible network, if its bonds match), and the main spins and their couplings within 15%, in HSE06 or on a mesh if one was run. Spins and tensors are averaged over it, since the supercell and its k-point often have less symmetry than the defect. Where they split like nuclei by more than that, the group found is too low. A shell is the nuclei of one element that lie about as far from the defect's middle and whose principal values match within about 5% of the largest, by symmetry or by chance. Its values are their mean, and its place, neighbours and axis are those of one of them. Only the defect's own atoms, those with the most spin and the most strongly coupled are given, and none that lies nearly as close to the defect's image in the next cell. The values are for one frozen structure, whose spin can be gathered on fewer atoms than ESR finds. A real centre that hops or tunnels between like distortions shows their average, and one on another of the host's sites may differ.", "approximate_point_group": "C1", "shells": [{"nucleus": "¹⁰¹Ru", "count": 1, "role": "the defect's own and the one with the most spin in HSE06", "place_Å": "0.00 0.00 0.00", "neighbours": "6 O at 1.99 to 2.23 Å", "spin_on_each_atom": {"HSE06": 0.867, "DD-PBE0": 0.859, "r²SCAN": 0.847, "PBEsol": 0.807}, "spin_in_its_sphere_in_HSE06": {"s": 0.004, "p": 0.003, "d": 0.822}, "isotropic_a_MHz": {"HSE06": 73.3, "DD-PBE0": 72.5, "r²SCAN": 88.8, "PBEsol": 43.6}, "core's_part_of_a_in_HSE06_MHz": 22.3, "axial_b_MHz": {"HSE06": 29.2, "DD-PBE0": 29.3, "r²SCAN": 24.5, "PBEsol": 30.4}, "principal_values_in_HSE06_MHz": [132, 73.2, 15.0], "quadrupole_coupling_eQVzz/h_MHz": {"HSE06": 140, "DD-PBE0": 138, "r²SCAN": 128, "PBEsol": 128}, "η_in_HSE06": 0.95}, {"nucleus": "¹⁷O", "count": 1, "place_Å": "1.33 -1.27 2.00", "from_the_nearest_atom_with_the_most_spin_Å": 2.72, "neighbours": "3 Zr at 2.09 to 2.15 Å", "spin_on_each_atom": {"HSE06": 0.038, "DD-PBE0": 0.04, "r²SCAN": 0.042, "PBEsol": 0.051}, "spin_in_its_sphere_in_HSE06": {"s": 0.003, "p": 0.027}, "isotropic_a_MHz": {"HSE06": -22.5, "DD-PBE0": -22.5, "r²SCAN": -25.4, "PBEsol": -23.0}, "core's_part_of_a_in_HSE06_MHz": 4.28, "axial_b_MHz": {"HSE06": -5.7, "DD-PBE0": -5.87, "r²SCAN": -6.42, "PBEsol": -7.07}, "principal_values_in_HSE06_MHz": [-33.9, -16.8, -16.7], "axis_of_b_in_HSE06": "0.46 -0.50 0.73", "quadrupole_coupling_eQVzz/h_MHz": {"HSE06": 1.46, "DD-PBE0": 1.4, "r²SCAN": 1.28, "PBEsol": 1.01}, "η_in_HSE06": 0.46}, {"nucleus": "¹⁷O", "count": 1, "place_Å": "1.63 -1.19 -0.77", "from_the_nearest_atom_with_the_most_spin_Å": 2.16, "neighbours": "3 Zr at 2.14 to 2.26 Å and 1 Ru at 2.16 Å", "spin_on_each_atom": {"HSE06": 0.02, "DD-PBE0": 0.021, "r²SCAN": 0.023, "PBEsol": 0.025}, "spin_in_its_sphere_in_HSE06": {"s": 0.001, "p": 0.011}, "isotropic_a_MHz": {"HSE06": -9.45, "DD-PBE0": -9.44, "r²SCAN": -11.9, "PBEsol": -8.88}, "core's_part_of_a_in_HSE06_MHz": 1.9, "axial_b_MHz": {"HSE06": -3.99, "DD-PBE0": -4.04, "r²SCAN": -4.56, "PBEsol": -4.32}, "principal_values_in_HSE06_MHz": [-17.4, -6.09, -4.85], "axis_of_b_in_HSE06": "0.83 -0.47 0.31", "quadrupole_coupling_eQVzz/h_MHz": {"HSE06": -2.21, "DD-PBE0": -2.25, "r²SCAN": -2.34, "PBEsol": -2.47}, "η_in_HSE06": 0.34}, {"nucleus": "⁹¹Zr", "count": 1, "place_Å": "-2.45 0.36 -1.98", "from_the_nearest_atom_with_the_most_spin_Å": 3.17, "neighbours": "7 O at 2.05 to 2.27 Å", "spin_on_each_atom": {"HSE06": 0.001, "DD-PBE0": 0.001, "r²SCAN": 0.001, "PBEsol": 0.002}, "spin_in_its_sphere_in_HSE06": {"s": 0.002}, "isotropic_a_MHz": {"HSE06": -12.0, "DD-PBE0": -12.4, "r²SCAN": -11.9, "PBEsol": -15.7}, "axial_b_MHz": {"HSE06": -0.72, "DD-PBE0": -0.74, "r²SCAN": -0.75, "PBEsol": -1.01}, "principal_values_in_HSE06_MHz": [-13.4, -11.7, -10.8], "axis_of_b_in_HSE06": "0.84 -0.04 0.55", "quadrupole_coupling_eQVzz/h_MHz": {"HSE06": -21.0, "DD-PBE0": -20.9, "r²SCAN": -20.6, "PBEsol": -20.2}, "η_in_HSE06": 0.06}, {"nucleus": "¹⁷O", "count": 1, "place_Å": "-1.69 1.04 -0.10", "from_the_nearest_atom_with_the_most_spin_Å": 1.99, "neighbours": "1 Ru at 1.99 Å and 2 Zr at 2.02 to 2.14 Å", "spin_on_each_atom": {"HSE06": 0.034, "DD-PBE0": 0.036, "r²SCAN": 0.038, "PBEsol": 0.045}, "spin_in_its_sphere_in_HSE06": {"p": 0.017}, "isotropic_a_MHz": {"HSE06": -0.14, "DD-PBE0": -0.36, "r²SCAN": -3.13, "PBEsol": -1.36}, "core's_part_of_a_in_HSE06_MHz": 3.23, "axial_b_MHz": {"HSE06": -6.36, "DD-PBE0": -6.46, "r²SCAN": -6.48, "PBEsol": -7.02}, "principal_values_in_HSE06_MHz": [-12.9, 7.91, 4.51], "axis_of_b_in_HSE06": "-0.33 0.15 0.93", "quadrupole_coupling_eQVzz/h_MHz": {"HSE06": -3.35, "DD-PBE0": -3.32, "r²SCAN": -3.23, "PBEsol": -3.22}, "η_in_HSE06": 0.55}, {"nucleus": "⁹¹Zr", "count": 1, "place_Å": "0.49 -2.27 -2.39", "from_the_nearest_atom_with_the_most_spin_Å": 3.33, "neighbours": "7 O at 2.05 to 2.29 Å", "spin_on_each_atom": {"HSE06": 0.001, "DD-PBE0": 0.001, "r²SCAN": 0.001, "PBEsol": 0.001}, "spin_in_its_sphere_in_HSE06": {"s": 0.001, "d": 0.001}, "isotropic_a_MHz": {"HSE06": -8.04, "DD-PBE0": -8.42, "r²SCAN": -8.35, "PBEsol": -10.9}, "axial_b_MHz": {"HSE06": -0.7, "DD-PBE0": -0.73, "r²SCAN": -0.74, "PBEsol": -0.92}, "principal_values_in_HSE06_MHz": [-9.45, -7.43, -7.23], "axis_of_b_in_HSE06": "-0.46 0.67 0.59", "quadrupole_coupling_eQVzz/h_MHz": {"HSE06": -26.4, "DD-PBE0": -26.4, "r²SCAN": -26.2, "PBEsol": -26.2}, "η_in_HSE06": 0.09}, {"nucleus": "¹⁷O", "count": 1, "place_Å": "-0.74 -0.79 -1.68", "from_the_nearest_atom_with_the_most_spin_Å": 2.0, "neighbours": "1 Ru at 2.00 Å and 2 Zr at 2.05 to 2.08 Å", "spin_on_each_atom": {"HSE06": 0.019, "DD-PBE0": 0.02, "r²SCAN": 0.024, "PBEsol": 0.03}, "spin_in_its_sphere_in_HSE06": {"p": 0.008}, "isotropic_a_MHz": {"HSE06": 0.34, "DD-PBE0": 0.12, "r²SCAN": -1.56, "PBEsol": -1.04}, "core's_part_of_a_in_HSE06_MHz": 1.59, "axial_b_MHz": {"HSE06": -4.87, "DD-PBE0": -4.93, "r²SCAN": -4.97, "PBEsol": -5.58}, "principal_values_in_HSE06_MHz": [-9.4, 7.21, 3.22], "axis_of_b_in_HSE06": "-0.26 0.94 -0.20", "quadrupole_coupling_eQVzz/h_MHz": {"HSE06": -3.58, "DD-PBE0": -3.58, "r²SCAN": -3.54, "PBEsol": -3.58}, "η_in_HSE06": 0.61}, {"nucleus": "¹⁷O", "count": 1, "place_Å": "0.73 1.34 1.63", "from_the_nearest_atom_with_the_most_spin_Å": 2.23, "neighbours": "3 Zr at 2.13 to 2.28 Å and 1 Ru at 2.23 Å", "spin_on_each_atom": {"HSE06": 0.01, "DD-PBE0": 0.011, "r²SCAN": 0.013, "PBEsol": 0.015}, "spin_in_its_sphere_in_HSE06": {"s": 0.001, "p": 0.003}, "isotropic_a_MHz": {"HSE06": -5.01, "DD-PBE0": -5.19, "r²SCAN": -7.16, "PBEsol": -5.89}, "core's_part_of_a_in_HSE06_MHz": 0.53, "axial_b_MHz": {"HSE06": -2.05, "DD-PBE0": -2.09, "r²SCAN": -2.51, "PBEsol": -2.37}, "principal_values_in_HSE06_MHz": [-9.12, -3.44, -2.47], "axis_of_b_in_HSE06": "0.71 -0.15 0.69", "quadrupole_coupling_eQVzz/h_MHz": {"HSE06": -2.07, "DD-PBE0": -2.08, "r²SCAN": -2.03, "PBEsol": -2.21}, "η_in_HSE06": 0.42}], "agreement_between_methods": {"about": "Each is against HSE06. The overlap is 1 − Σ|s − s′|/Σ(|s| + |s′|) over all atoms, and is 1 where their spins are the same. The counts and the mean are over the shells above that have a principal value of 5 MHz or more in HSE06, and the mean is of the changes' sizes, in the principal value whose axis lies nearest to that of HSE06's largest. DD-PBE0 has nearly HSE06's share of exact exchange in this host, so their agreement is little test.", "DD-PBE0": {"overlap_of_the_atoms'_spins": 0.99, "shells_with_the_same_sign_of_a": "8 of 8", "same_strongest_shell": true, "mean_change_in_the_largest_principal_value_percent": 2}, "r²SCAN": {"overlap_of_the_atoms'_spins": 0.98, "shells_with_the_same_sign_of_a": "7 of 8", "same_strongest_shell": true, "mean_change_in_the_largest_principal_value_percent": 15}, "PBEsol": {"overlap_of_the_atoms'_spins": 0.94, "shells_with_the_same_sign_of_a": "7 of 8", "same_strongest_shell": true, "mean_change_in_the_largest_principal_value_percent": 21}}, "host_crystal": {"space_group": "P2_1/c", "primitive_cell_Å": ["5.1534 0.0000 -0.0098", "0.0000 5.2249 0.0000", "-0.8617 0.0000 5.2606"], "supercell_matrix": [[-1, -2, -1], [1, -2, 1], [-2, 1, 1]], "nearest_image_Å": 12.5}, "run_times": ["a rough start in PBEsol or PBEsol+U, an HSE06 relaxation, and the couplings in HSE06 and then in the three other methods, in VASP (144 atoms): 12,558 s on 16 vCPUs (Intel Xeon)."]}